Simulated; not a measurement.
{"step": "MoO2(acac)2* → MoO2(CH3C(O)CC(CH3)O)(acac)* + H*", "covered_by": "acac*, 2 in the cell, or 1.1 a nm²", "abbreviations": {"acac": "acetylacetonate, C5H7O2"}, "face": "Mo(110)", "about": "Part of a network of reactions for the thermal atomic layer deposition of Mo on itself. The slab was cut from the crystal at rev-vdW-DF2's lattice (a = 3.149 Å), and is 6.7 Å thick, with its lowest 50% of atoms held. In rev-vdW-DF2's tests of this slab with Cl, CO and an adatom, a finer k-mesh than the energies' moved an energy of adsorption by up to 0.03 eV (1.5%), a wider cell (where the site was the same) by 0.02 eV (0.8%), and more held layers by 0.02 eV (0.9%), where the percentages are of those energies' mean size. ", "method": "Plane-wave PAW DFT in our DFT code. rev-vdW-DF2 made the structures and vibrations, from starts that learned potentials proposed, and r²SCAN+rVV10, optB88-vdW and RPBE are single points on those structures. optB88-vdW is close kin to rev-vdW-DF2, so their agreement shows little. RPBE has no dispersion, so it binds large fragments too weakly, to the slab and to each other. A star marks what is adsorbed. Energies are electronic, with no zero-point energy unless they say so. PET-MAD ran with D3 dispersion. The slab is Mo100, with its lowest 50 atoms held, in a cell of 1.75 nm² by 25 Å, with a dipole correction. Its k-mesh is 2×2 shifted for structures and 3×3 for energies, which are extrapolated from a Gaussian smearing of 0.2 eV. Each energy had a search for lower electronic states. rev-vdW-DF2's also tested for a magnet, and the other methods have spin only where it found one. In a bond or a structure the slab's atoms are marked (s) and the layer's (l), and z is from the slab's highest atom under the layer alone. Atoms count as bonded within 1.22 times the sum of their covalent radii plus 0.1 Å, and hollows of different stacking aren't told apart. Wavenumbers are with the slab held still, so by the reduced mass the stretch of a bond to one of its atoms is too low, by up to about half where that atom is much the lighter. The layer is held still too, so the stretch of a heavy atom's bond to one of its light atoms can be several times too low. The layer's copies are spectators, and whatever the equation names is added to them. Every structure has that same count, which stay whole on the slab but are arranged anew, and its energy is taken against the layer alone, as its own search arranged it, which needn't be the lowest way. What is added can squeeze the spectators into the rest of a small cell, which can cost more than on a wide face at this coverage. Only a metal atom that is added, bare or in a complex, may bond to spectators, and not if one of its ligands is their like. Any other bond to one counts as another species, and so as another step. Whether such a layer would form, or last at a process's temperature, isn't tested here. Each reactant and product is at its lowest found, in a cell of its own with the whole layer. But MoO2(acac)2* was sought by landing the free molecule, so a lower form may lie behind a barrier. A path may pass through such a form, and the values still count from the given one.", "the_layer_alone_in_rev-vdW-DF2": {"copies_by_their_bonds": {"C to 1 Mo (×2); C to 2 Mo; O to 2 Mo (×2)": 2}}, "search": "The learned potential PET-MAD began 18 scans and 40 guesses with the bonds half made, tried tops in 64 further arrangements of the spectators, and refined the lowest. Another search began from a low pose of MoO2(acac)2* that DFT had relaxed, and DFT also tried pulling that apart. DFT tried only the lowest few paths, and a lower one may exist. Moves between sites, of the spectators too, are taken to be faster than the step.", "known_errors": ["Against 15 barriers of small molecules on Ru, Rh, Ir and NiAl, derived from measurements (three are those of functionals that match molecular beams, one of them RPBE), the mean absolute error was 0.41 eV (46% of the mean size) in rev-vdW-DF2, 0.50 (55%) in r²SCAN+rVV10, 0.35 (39%) in optB88-vdW and 0.16 (18%) in RPBE. On average rev-vdW-DF2 put the 7 from the gas 0.56 eV (77%) too low, the 5 splittings on the surface 0.29 eV (31%) too low and the 3 recombinations 0.28 eV (22%) too high. In rev-vdW-DF2, 29 differences between them of over 0.2 eV (0.87 on average) were 58% off, and 86% had the right sign. So rev-vdW-DF2 missed our pass mark (0.2 eV and 25%, with differences under 50% off and 85% right in sign). RPBE met it. Trends between faces are barely tested. No measured case had a halogen, a precursor or a large ligand, or was on Mo or a silicide.", "In all 26 whole reactions that were checked against tabulated enthalpies (of metal halides, carbonyls and RuO₄), all four methods put the way from the gaseous precursor to the film too far uphill, by a mean 1.6 to 1.9 eV a molecule (47% to 57% of the mean size). Their spread doesn't show this error, and how it's shared among the steps is unknown.", "That check is of clean faces. Among spectators only two values were checked, water's binding among O on Ru and CO's barrier to burning among O on Rh (with 0.44 of a layer, against the measured 0.5), and the mean absolute error was 0.18 eV (20% of the mean size) in rev-vdW-DF2, 0.33 (37%) in r²SCAN+rVV10, 0.18 (21%) in optB88-vdW and 0.27 (30%) in RPBE. These are too few for a pass.", "A lower arrangement may exist. A fragment that is no step's reactant has seldom had such a start.", "Of 161 random states and tops on covered faces, a search twice as long from another seed found one lower by over 0.1 eV for 29 (18%), by 1.12 eV at most, and only a higher one for 25. It found one for 1 of the 2 that had none.", "In 14 random cases with no spin in the narrower cells, VASP's r²SCAN+rVV10 gave the saddles' heights over their two ends within 0.008 eV of this program's on average (1.0% of their mean size), and 0.04 eV at worst."], "outcome": "The top is a saddle that was converged on DFT's forces, with a negative curvature along its mode. DFT relaxations from its two sides gave the structures before and after it. Those could stop at 0.05 eV/Å, so either may be a shelf and no true minimum.", "top_above_the_reactants_eV": {"covered": {"rev-vdW-DF2": 0.88, "r²SCAN+rVV10": 0.98, "optB88-vdW": 0.9, "RPBE": 0.63, "range": "0.35 eV, 41% of their mean size (0.10 eV without RPBE)"}}, "top_above_the_free_molecule_eV": {"covered": {"rev-vdW-DF2": -5.37, "r²SCAN+rVV10": -5.93, "optB88-vdW": -5.32, "RPBE": -1.65, "range": "4.28 eV, 94% of their mean size (0.61 eV without RPBE)", "signs": "agree"}, "clean": {"rev-vdW-DF2": -5.41, "r²SCAN+rVV10": -5.99, "optB88-vdW": -5.27, "RPBE": -2.04}}, "rise_of_the_top_from_the_clean_face_eV": {"rev-vdW-DF2": 0.04, "r²SCAN+rVV10": 0.05, "optB88-vdW": -0.05, "RPBE": 0.38, "range": "0.43 eV, 331% of their mean size (0.10 eV without RPBE)", "signs": "differ"}, "entrance": "PET-MAD pressed the molecule through the layer onto the slab and lifted it off in several ways, and DFT relaxed only the highest point of the lowest one or two, with the height of its centre held and springs that keep its bonds from stretching far, which can raise it. A point whose layer then moved by over 0.8 Å is passed over, so the easiest way in may be lower. It lay 3.8 Å from the slab, and at -0.47 eV against the free molecule in rev-vdW-DF2. So no clear barrier over the gas was seen, but the potential may hide one further in. The layer moved by up to 0.6 Å in that relaxation, so a point further in may lie higher.", "rates": {"about": "By transition-state theory, at kT/h over the highest in free energy of the top and the two sides, with no tunnelling, diffusion or count of equivalent paths. Where two fragments meet, a constant is per site, and is to be multiplied by both coverages. The adsorbate's atoms vibrate harmonically on a rigid slab, with imaginary modes and those under 50 cm⁻¹ raised to that, which understates the entropy of what is loosely bound. They leave out the layer's own vibrations and the entropy of its arrangements. The products apart have no energy here, so no rise to them is counted.", "°C": [200, 300, 400], "forward": {"rev-vdW-DF2_zero_point_change_to_the_top_eV": -0.14, "rev-vdW-DF2_prefactor_over_the_top_at_300_°C_per_s": "8.5e+12", "log10_rate_constant_per_s": {"rev-vdW-DF2": [5.0, 6.4, 7.4], "r²SCAN+rVV10": [3.9, 5.5, 6.7], "optB88-vdW": [4.7, 6.2, 7.3], "RPBE": [7.6, 8.6, 9.3], "range": [3.7, 3.1, 2.6], "range_without_RPBE": [1.1, 0.9, 0.7]}}, "from_the_gas": {"about": "Of an ideal gas that is trapped at every collision, and then either leaves or takes this step, on 15 sites a nm². It assumes a free way to where the path begins, which may be a ready hole in the layer, so the real chance may be orders of magnitude lower.", "collisions_per_site_and_s_at_10_Pa": [4500.0, 4100.0, 3700.0], "log10_chance_per_collision_if_the_way_in_is_free": {"rev-vdW-DF2": [0.0, 0.0, 0.0], "r²SCAN+rVV10": [0.0, 0.0, 0.0], "optB88-vdW": [0.0, 0.0, 0.0], "RPBE": [0.0, 0.0, 0.0], "range": [0.0, 0.0, 0.0], "range_without_RPBE": [0.0, 0.0, 0.0]}}}, "in_rev-vdW-DF2": {"apart": {"MoO2(acac)2*": "Mo to 4 Mo; C to 1 Mo (×3); O to 3 Mo (×3); O to 2 Mo; O to 1 Mo"}, "along_the_path": {"before": {"eV_against_the_top_on_the_structures_mesh": -0.6, "parting_C8–H9_Å": 1.14, "bonded": "Mo to 4 Mo; C to 2 Mo; H to 1 Mo; C to 1 Mo; O to 1 Mo; O to 3 Mo (×2)"}, "top": {"eV_against_the_top_on_the_structures_mesh": 0.0, "parting_C8–H9_Å": 1.56, "bonded": "Mo to 4 Mo; C to 3 Mo; H to 2 Mo; C to 1 Mo; O to 1 Mo; O to 3 Mo (×2)"}, "after": {"eV_against_the_top_on_the_structures_mesh": -1.09, "parting_C8–H9_Å": 2.99, "bonded": "Mo to 4 Mo; C to 1 Mo (×2); C to 3 Mo; H to 3 Mo; O to 1 Mo; O to 3 Mo (×2)"}}, "at_the_top": {"bonds_to_the_slab_Å": {"Mo1–Mo(s)": [2.59, 2.96, 2.97, 3.27], "C8–Mo(s)": [2.25, 2.36, 2.4], "H9–Mo(s)": [1.92, 2.14], "C10–Mo(s)": [2.19], "O15–Mo(s)": [2.04], "O30–Mo(s)": [2.06, 2.1, 2.13], "O31–Mo(s)": [2.08, 2.1, 2.1]}, "own_bonds_Å": {"C2–C6": 1.5, "Mo1–O7": 2.07, "C6–O7": 1.31, "C6–C8": 1.44, "C8–C10": 1.55, "C10–C11": 1.51, "Mo1–O15": 2.11, "C10–O15": 1.42, "C16–C20": 1.5, "Mo1–O21": 2.06, "C20–O21": 1.29, "C20–C22": 1.4, "C22–C24": 1.4, "C24–C25": 1.5, "Mo1–O29": 2.07, "C24–O29": 1.29, "Mo1–O30": 2.28, "Mo1–O31": 2.09}, "bader_charge_e": -2.9, "bader_charges_e": {"Mo1": 1.69, "C2": 0.02, "C6": 0.66, "O7": -1.08, "C8": -0.52, "C10": 0.24, "C11": 0.03, "O15": -1.05, "C16": 0.01, "C20": 0.74, "O21": -1.12, "C22": -0.04, "C24": 0.74, "C25": 0.02, "O29": -1.11, "O30": -1.11, "O31": -1.1}, "work_function_eV": {"the_layer_alone": 4.14, "with_it": 3.72}, "wavenumbers_cm-1": "1119i 51 56 72 82 98 111 120 129 134 151 160 167 173 187 189 216 222 249 257 263 278 292 307 323 341 375 379 397 420 437 454 463 476 483 506 530 534 550 566 583 643 649 661 720 768 819 859 889 929 935 973 984 1001 1007 1013 1016 1019 1054 1097 1175 1244 1265 1268 1319 1332 1340 1340 1347 1363 1390 1410 1415 1416 1417 1422 1431 1432 1511 1516 2904 2913 2929 2950 2973 2984 2996 2998 3019 3019 3045 3046 3109", "to_the_nearest_spectators_Å": ["H5–H(l) 2.24", "H19–O(l) 2.63"], "structure_Å": "Mo1 0.00 0.00 2.11; C2 3.60 -1.93 3.22; H3 3.89 -1.62 4.24; H4 3.02 -2.87 3.32; H5 4.50 -2.12 2.63; C6 2.76 -0.85 2.62; O7 1.61 -0.64 3.23; C8 3.20 0.09 1.62; H9 4.70 0.45 1.38; C10 2.72 1.53 1.94; C11 3.24 2.13 3.23; H12 2.83 1.58 4.10; H13 4.34 2.10 3.26; H14 2.92 3.17 3.31; O15 1.31 1.64 1.92; C16 -2.50 2.72 4.38; H17 -1.70 3.38 4.75; H18 -3.29 2.62 5.13; H19 -2.92 3.21 3.48; C20 -1.92 1.40 3.98; O21 -0.83 1.47 3.29; C22 -2.54 0.20 4.36; H23 -3.43 0.27 5.00; C24 -2.06 -1.08 4.06; C25 -2.67 -2.30 4.69; H26 -2.87 -3.05 3.91; H27 -3.59 -2.07 5.24; H28 -1.94 -2.75 5.38; O29 -1.07 -1.33 3.27; O30 -2.10 0.07 1.20; O31 0.45 -1.83 1.20; Mo(s) 0.90 1.80 -0.07; Mo(s) 1.93 -0.90 0.05; Mo(s) -1.79 1.70 -0.03; Mo(s) -0.84 -0.89 -0.17; Mo(s) 3.69 1.73 -0.01; Mo(s) 4.65 -0.83 -0.06; Mo(s) -3.57 -0.84 -0.04; Mo(s) 0.13 -3.43 -0.09; H(l) 6.73 -2.20 2.85; O(l) -3.96 4.71 1.59"}}, "doubts": ["Some of these results are doubtful; see the notes after them."], "notes_on_the_results": {"doubts": ["MoO2(acac)2* had the program's warning on its electronic state: density in vacuum."]}, "run_times": ["a search for a fragment's layers with the learned potential PET-MAD (212 atoms): 4,289 s on 16 vCPUs (AMD EPYC).", "anneals by molecular dynamics, and relaxations with a learned potential, and not DFT (128 atoms): 132 s on one shared H100.", "relaxations with a learned potential, and not DFT (128 atoms): 2 s on one shared H100.", "rev-vdW-DF2 relaxation of a slab in our DFT code, 5 runs (128 atoms): 343 to 617 s each on 16 vCPUs (AMD EPYC, Intel Xeon).", "a run of our DFT code that needed more memory, 2 runs (128 to 159 atoms): 358 to 420 s each on 16 vCPUs (AMD EPYC).", "rev-vdW-DF2 single point on a slab in our DFT code, with a search for lower electronic states, 2 runs (128 to 159 atoms): 346 to 553 s each on 32 vCPUs (AMD EPYC, Intel Xeon).", "a search for a fragment's poses with the learned potential PET-MAD (131 atoms): 2,301 s on 16 vCPUs (AMD EPYC).", "a search for a step's saddles with the learned potential PET-MAD, 3 runs (131 to 159 atoms): 603 to 3,162 s each on 16 vCPUs (AMD EPYC, Intel Xeon).", "a search for a fragment's poses among spectators with the learned potential PET-MAD (159 atoms): 2,742 s on 16 vCPUs (Intel Xeon).", "rev-vdW-DF2 search for a saddle and its ends in our DFT code, with the learned potential PET-MAD choosing the steps, 3 runs (159 atoms): 2,826 to 6,144 s each on 16 vCPUs (AMD EPYC).", "rev-vdW-DF2 single point on a slab in our DFT code, with a search for lower electronic states, 2 runs (128 atoms): 91 to 785 s each on 16 vCPUs (AMD EPYC).", "r²SCAN+rVV10 single point on a slab in our DFT code, with a search for lower electronic states, 2 runs (128 to 159 atoms): 447 to 876 s each on 16 vCPUs (Intel Xeon).", "optB88-vdW single point on a slab in our DFT code, with a search for lower electronic states, 2 runs (128 to 159 atoms): 149 to 257 s each on 16 vCPUs (AMD EPYC, Intel Xeon).", "RPBE single point on a slab in our DFT code, with a search for lower electronic states, 2 runs (128 to 159 atoms): 100 to 149 s each on 16 vCPUs (AMD EPYC, Intel Xeon).", "rev-vdW-DF2 force constants of an adsorbate by finite differences in our DFT code, 6 runs (159 atoms): 1,276 to 5,142 s each on 16 vCPUs (AMD EPYC, Intel Xeon)."]}